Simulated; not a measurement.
{"formula": "CsMgPdCl6", "space_group": "C2", "property": "refractive index and optical absorption", "method": {"name": "r²SCAN+rVV10 by independent particles, moved to HSE06's gap, without excitons, local fields, phonons or spin–orbit coupling", "program": "dft", "known_error": "We have no test on magnets, and in our tests on 54 other crystals with direct gaps over 1.2 eV, it missed the refractive index measured below the gap by 3% on average."}, "notes": ["The onsets share the error of HSE06's gap. In our one test on a magnet of a 4d or 5d metal HSE06's gap was about 2 eV wider than the measured one, and in 44 magnetic insulators of 3d metals it missed by 0.7 eV on average.", "Coordinates of k are in the reciprocal axes of the conventional cell.", "The remaining notes are on the crystal's structure and ground state.", "Without a U, the gap in r²SCAN+rVV10 of a compound with moments on an open d shell can be several times too narrow.", "r²SCAN+rVV10 can choose the wrong magnetic order, or give one to a crystal that really has none."], "caution": "Some of these results are doubtful; see the notes after them.", "structure": {"cell": {"a": 6.449, "b": 10.669, "c": 7.86, "beta": 92.43}, "sites": [["Cs", "2a", 0, 0, 0], ["Mg", "2b", 0, 0.6646, 0.5], ["Pd", "2b", 0, 0.3224, 0.5], ["Cl", "4c", 0.1412, 0.4817, 0.6716], ["Cl", "4c", 0.1761, 0.171, 0.6682], ["Cl", "4c", 0.1875, 0.806, 0.6946]], "relaxed_in": "r²SCAN+rVV10", "starting_structure": "a calculated one from the Alexandria database"}, "values": {"refractive_index_at_long_wavelengths": 1.85, "electronic_permittivity": 3.43, "refractive_index_at_589_nm": 1.88, "refractive_index_at_589_nm_by_polarisation": {"at 17° from a": 1.84, "at 19° from c": 1.88, "along b": 1.91}, "birefringence_at_long_wavelengths": 0.088, "birefringence_at_589_nm": 0.075, "abbe_number": null, "onset_of_direct_absorption_at_1_per_μm_eV": 1.91, "onset_above_band_gap_eV": 0.07, "onset_of_direct_absorption_at_10_per_μm_eV": 3.07, "direct_absorption_at_589_nm_per_μm": 0.15, "efficiency_of_an_ideal_solar_cell_0.5_μm_thick_by_direct_absorption_percent": 7.8}, "ground_state": {"method": "r²SCAN+rVV10", "program": "dft", "energy_above_hull_meV_per_atom": 77, "magnetic_order": "ferromagnetic", "kind_of_order_is_decided_in_this_method": false}, "notes_on_the_results": {"notes": ["Every transition is moved up by 1.08 eV, which makes the least direct gap 1.89 eV, as in HSE06. The band gap in HSE06 is 1.84 eV, and without phonons nothing is absorbed between the two.", "The transition across r²SCAN+rVV10's least direct gap, at a point near k = (0, 0.53, 0.5), is weak: its Kane energy 2|p|²/m is 0.02 eV, as a mean over polarisations. No transition at that point up to 3.0 eV higher has a mean Kane energy of 1 eV.", "The polarisations' onsets lie close together: their spread, from where one reaches 1 per μm to where all do, is 0.07 eV.", "Up to 9 eV, the mean ε₂, smoothed by 0.1 eV, has peaks of 2.8 at 3.9 eV, 2.4 at 4.3 eV and 3.4 at 5.4 eV.", "Light of 589 nm lies above the direct gap, so the index there is the real part of a complex one, which we haven't tested and which can change fast with the wavelength. The mean index rises by 0.0078 from 656 to 486 nm, for an Abbe number of 112.6, which doesn't count, since the crystal absorbs at or near those wavelengths.", "Sunlight (AM1.5G) offers 18.6 mA/cm² above the band gap of 1.84 eV, of which a film 500 nm thick on a mirror, with no reflection at its front, absorbs 5.6 by direct transitions. With only the radiative loss of a perfect absorber with that gap, a film's efficiency would be 7.8%. That is as uncertain as the absorption near the edge.", "The shift exceeds the gap that it corrects, so the strength of the absorption near the edge is uncertain. Where that absorption is strong, the index is uncertain too, even at long wavelengths. In a magnet one shift for all transitions is crude, and those within an ion's own shell, which colour many such crystals, are missing.", "The remaining notes are on the crystal's structure and ground state.", "The magnetic order is undecided, since the lowest states are too close to rank with confidence."]}, "run_times": {"this_property": ["HSE06 single point with band energies (9 atoms, 30 k-points, bands at 6 k-points, spin-polarised): 47 s on 16 vCPUs (Intel Xeon).", "r²SCAN+rVV10 single point with independent-particle optics (9 atoms, 144 k-points, 36-point k-mesh for the optics, 93 bands, k·p interpolation between the k-points, spin-polarised): 63 s on 16 vCPUs (Intel Xeon).", "r²SCAN+rVV10 single point with independent-particle optics (9 atoms, 144 k-points, 1 k-point for the optics, 20 empty bands, spin-polarised): 67 s on 16 vCPUs (Intel Xeon).", "Together these used 47 vCPU-minutes."]}}